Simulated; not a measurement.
{"formula": "SnN2F2", "space_group": "Cm", "property": "orbital make-up of the electronic states", "method": {"name": "r²SCAN+rVV10, with Löwdin's projections of the states", "program": "our DFT code", "known_error": "In our tests on 61 crystals, our DFT code and VASP agreed within 0.05 eV on a centre and 1 point on a share nine times in ten, but another choice of orbitals often changes a share by 10 to 60% of itself, and typically moves a centre by 0.1 eV, or by 0.3 for an early metal's d and 0.7 for a metal's p."}, "notes": ["Our DFT code projects the states on free atoms' orbitals, made orthogonal by Löwdin's method, and our own script averages over energy, so counts and shares are approximate.", "A shell's centre is the mean energy of the middle 80% of its filled states, over all its element's atoms, and its marks are the means around their 10% and 90% points. Its count includes its share of the bonds, so a formally empty shell has one too.", "What a shell has below the lowest energy that is counted, as in the 2s bands of N, O and F, is left out, so its count can be short.", "Energies are from the valence-band top, and states are counted down to −12 eV, or −17 for Sn 5s. A shell may have gaps between its marks, so its centre is a mean and needn't be a level. Weight in a distant band can pull a mark far out, and the centre too.", "The shares of the highest filled and the lowest empty state are means over any states that are degenerate with them. Those within 0.3 eV can differ, since a flatter band nearby can outweigh that state.", "The rest of the states lies in shells that aren't named, such as most elements' outer s, or in no orbital, as between the atoms.", "These states are calculated without spin–orbit coupling, which would split Sn 5p.", "The remaining notes are on the crystal's structure and ground state.", "The gap in r²SCAN+rVV10 is typically 20 to 30% too narrow, by our tests."], "values": {"filled_shells": {"Sn 5s": {"electrons_per_atom": 1.8, "centre_eV": -3.23, "lower_mark_eV": -6.9, "upper_mark_eV": -0.2}, "Sn 5p": {"electrons_per_atom": 0.8, "centre_eV": -3.73, "lower_mark_eV": -5.4, "upper_mark_eV": -0.4}, "N 2p": {"electrons_per_atom": 3.0, "centre_eV": -5.88, "lower_mark_eV": -7.7, "upper_mark_eV": -4.6}, "F 2p": {"electrons_per_atom": 5.6, "centre_eV": -3.7, "lower_mark_eV": -5.7, "upper_mark_eV": -2.3}}, "shares_within_0.3_eV_of_the_valence_band_top_percent": {"Sn 5s": 49, "F 2p": 40, "Sn 5p": 9, "the rest": 2}, "shares_within_0.3_eV_of_the_conduction_band_bottom_percent": {"Sn 5p": 59, "N 2p": 29, "F 2p": 4, "the rest": 9}, "shares_of_the_highest_filled_state_percent": {"Sn 5s": 50, "F 2p": 40, "Sn 5p": 9, "the rest": 1}, "shares_of_the_lowest_empty_state_percent": {"Sn 5p": 55, "N 2p": 30, "F 2p": 3, "the rest": 11}}, "structure": {"cell": {"a": 7.47, "b": 3.851, "c": 7.587, "beta": 118.95}, "sites": [["Sn", "2a", 0, 0, 0], ["N", "2a", 0.0167, 0, 0.5605], ["N", "2a", 0.0981, 0, 0.4734], ["F", "2a", 0.3113, 0, 0.1459], ["F", "2a", 0.5353, 0, 0.8732]], "relaxed_in": "r²SCAN+rVV10", "starting_structure": "a calculated one from the Alexandria database"}, "ground_state": {"method": "r²SCAN+rVV10", "program": "our DFT code", "energy_above_hull_meV_per_atom": 145, "magnetic_order": "none"}, "notes_on_the_results": {"notes": ["The remaining notes are on the crystal's structure and ground state.", "The crystal's relaxation began in space group P1 with 5 atoms in the primitive cell, and ended within 0.03 Å of the higher symmetry of space group Cm."]}, "run_times": {"this_property": ["Our DFT code, r²SCAN+rVV10 single point with density of states (5 atoms, 224 k-points, 2,295-point k-mesh for the density of states): 17 s on 16 vCPUs (AMD EPYC)."]}}